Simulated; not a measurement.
{"formula": "ZrCuAl", "space_group": "P-62m", "property": "plasma frequency and Fermi velocity", "method": {"name": "r²SCAN", "program": "The DFT code and BoltzTraP2 26.3.1", "known_error": "In our tests on 28 metals, its plasma frequencies missed the measured ones by 13% in the median and were mostly too high, most of all in the magnets Fe and FeSn, at 1.7 and 2.6 times the measured."}, "notes": ["BoltzTraP2 interpolated the bands from 288 irreducible k-points. The sums over the Fermi surface are at 300 K, without spin–orbit coupling. The plasma frequency is Drude's, unscreened. All electrons are taken to have one mean free path λ, which isn't calculated. Correlations that make electrons heavier are left out."], "structure": {"cell": {"a": 6.579, "c": 3.962}, "sites": [["Zr", "3f", 0.4163, 0, 0], ["Cu", "1a", 0, 0, 0], ["Cu", "2d", "1/3", "2/3", 0.5], ["Al", "3g", 0.7541, 0, 0.5]], "relaxed_in": "r²SCAN", "starting_structure": "a calculated one from the Alexandria database"}, "values": {"plasma_frequency_eV": 1.88, "rms_fermi_velocity_1e5_m_per_s": 2.47, "resistivity_times_mean_free_path_1e-16_ohm_m2": 36.4, "lowest_plasma_frequency_eV": 1.87, "highest_plasma_frequency_eV": 1.88, "resistivity_times_mean_free_path_along_best_axis_1e-16_ohm_m2": 35.9, "resistivity_times_mean_free_path_along_worst_axis_1e-16_ohm_m2": 37.5}, "ground_state": {"method": "r²SCAN", "program": "dft", "energy_above_hull_meV_per_atom": 0, "magnetic_order": "none"}, "notes_on_the_results": {"notes": ["The plasma frequency is 1.88 eV in the ab plane and 1.87 along c, with a root mean square of 1.88. On their own k-mesh, these sums have 0.36 states per eV and atom at the Fermi level.", "The resistivity times λ is 35.9 × 10⁻¹⁶ Ω m² in the ab plane and 37.5 along c, with a harmonic mean of 36.4."]}, "run_times": {"this_property": ["r²SCAN single point with band energies, 2 runs (9 atoms, 360 k-points): 23 s (bands at 56 k-points) and 32 s (bands at 126 k-points) on 4 vCPUs (AMD EPYC).", "r²SCAN single point with band energies, 3 runs (9 atoms, 360 k-points): from 15 s to 19 s (both of those: bands at 320 k-points) on 16 vCPUs, summing to 51 s.", "BoltzTraP2, band interpolation and Boltzmann transport, 3 runs (9 atoms, 7 bands): from 3 s (56 irreducible k-points) to 4 s (288 irreducible k-points) on 4 vCPUs (Intel Xeon), summing to 10 s.", "Together these used 18 vCPU-minutes."]}}